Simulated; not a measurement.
{"formula": "Y8GaGe5", "space_group": "I-4", "property": "relaxed structure and formation energy", "method": {"name": "r²SCAN", "program": "dft", "known_error": "On alloys and other crystals with few anions or none in our tests, it missed measured formation enthalpies by 0.05 eV per atom and volumes by 1.5% on average. Its competing phases and elements may have used any of our builds. Put on one zero, their energies agreed within 0.13 meV per atom in nine of ten, but about one magnetic run in fifty ended in another state."}, "notes": ["A learned potential took the relaxation's first steps, and DFT finished it. No distortion of lower symmetry was looked for, except any that an order of spins or orbitals brings, so the crystal may be unstable against one.", "The hull is built from a list of measured and predicted phases of these elements, in the same method. Most of those were relaxed by a learned potential and then loosely by DFT, which in a few left the potential's cell as it was.", "In our tests the cohesive energies of 22 transition metals missed by 0.4 eV per atom on average, and a compound carries its elements' errors in proportion.", "The states at the Fermi level are averaged over about 0.1 eV.", "A label such as Y1 counts that element's sites, in the structure's order.", "The formation energy is relative to hcp Y (ferromagnetic in r²SCAN, unlike the real metal; the moments lower that metal by about 40 meV per Y atom), α-Ga and diamond Ge.", "Our list of phases has no other structure of this formula, so none was compared."], "structure": {"cell": {"a": 8.858, "c": 8.861}, "sites": [["Y", "8g", 0.0652, 0.3172, 0.9407], ["Y", "8g", 0.0661, 0.1858, 0.3105], ["Ga", "2a", 0, 0, 0], ["Ge", "2c", 0, 0.5, 0.25], ["Ge", "8g", 0.1259, 0.2497, 0.6257]], "relaxed_in": "r²SCAN", "before_relaxation": {"source": "a calculated one from the Alexandria database", "space_group": "I-4", "cell": {"a": 8.878, "c": 8.876}, "sites": [["Y", "8g", 0.0654, 0.3185, 0.9417], ["Y", "8g", 0.0674, 0.1855, 0.3107], ["Ga", "2a", 0, 0, 0], ["Ge", "2c", 0, 0.5, 0.25], ["Ge", "8g", 0.1263, 0.2493, 0.6265]]}}, "values": {"formation_energy_eV_per_atom": -0.927, "energy_above_hull_meV_per_atom": 34, "cohesive_energy_eV_per_atom": 4.87, "band_gap_eV": 0.0, "states_at_fermi_level_per_eV_per_atom": 0.52, "unenhanced_sommerfeld_coefficient_mJ_per_K2_per_mol_of_atoms": 1.23, "density_g_per_cm3": 5.46, "volume_Å3_per_atom": 24.83, "magnetic_order": "none", "dimensions_of_bonding": 3, "is_polar": false, "nearest_neighbours_Å": {"Y–Ge": 2.89, "Y–Ga": 2.92}, "neighbours": {"Y1": "5 Ge (1 at 2.90, 1 at 2.91 and 3 at 3.24 Å), 1 Ga at 2.92 Å and 3 Y (1 at 3.44, 1 at 3.46 and 1 at 3.48 Å)", "Y2": "5 Ge at 2.89 to 3.25 Å, 1 Ga at 3.26 Å and 3 Y (1 at 3.46, 1 at 3.48 and 1 at 3.49 Å)", "Ga": "8 Y (4 at 2.92 and 4 at 3.26 Å)", "Ge1": "8 Y (4 at 2.89 and 4 at 3.24 Å)", "Ge2": "8 Y at 2.90 to 3.25 Å"}, "lowest_mixture_of_other_formulas": [{"formula": "Y4Ge3", "space_group": "I-43d", "share_of_atoms": 0.667, "formation_energy_eV_per_atom": -1.013, "structure_is_by_analogy": true}, {"formula": "Y5Ge3", "space_group": "P6_3/mcm", "share_of_atoms": 0.191, "formation_energy_eV_per_atom": -0.927, "structure_is_from": "the Materials Project"}, {"formula": "YGa", "space_group": "Cmcm", "share_of_atoms": 0.143, "formation_energy_eV_per_atom": -0.764, "structure_is_from": "the Materials Project"}], "energy_above_that_mixture_meV_per_atom": 34}, "notes_on_the_results": {"notes": ["The relaxed crystal is itself among the listed phases, one from Alexandria.", "No lower state came from starting with parallel spins. The relaxation ended with a net 0.18 μB in its cell of 14 atoms, which counts as only a trace, so the final run had no spin."]}, "run_times": {"relaxation_and_ground_state": ["The learned potential PET-MAD, first guess at the structure, which DFT may not use (14 atoms): 16 s on 4 vCPUs (AMD EPYC).", "r²SCAN single point, 2 runs (14 atoms): 13 s (96 k-points, light settings) and 17 s (3×3×3 k-mesh, spin-polarised) on 4 vCPUs (AMD EPYC).", "r²SCAN single point, 3 runs (14 atoms): from 10 s (96 k-points, spin-polarised, light settings) to 12 s (256 k-points) on 16 vCPUs (AMD EPYC), summing to 33 s.", "r²SCAN relaxation, 2 runs (14 atoms, 108 k-points, spin-polarised, 4 steps): 30 to 33 s each on 16 vCPUs (AMD EPYC).", "r²SCAN single point with band energies (14 atoms, 5×5×5 k-mesh, bands at 134 k-points): 15 s on 16 vCPUs (AMD EPYC).", "Together these used 33 vCPU-minutes."]}}